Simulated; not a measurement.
{"step": "Ru(chd)(CO)3* → Ru(CO)3* + chd*", "abbreviations": {"chd": "1,3-cyclohexadiene, C6H8"}, "face": "CsCl-type RuSi(110)", "about": "Part of a network of reactions for the thermal atomic layer deposition of RuSi on itself. The slab was cut from the crystal at rev-vdW-DF2's lattice (a = 2.931 Å), and is 6.3 Å thick, with its lowest 50% of atoms held and Ru and Si outermost. In rev-vdW-DF2 it had the lowest surface energy of 8 endings of 5 low-index faces that aren't polar, each in its smallest cell, at chemical potentials midway between those of the film's equilibria with its two neighbouring solids. In rev-vdW-DF2's tests of this slab with Cl, CO and an adatom, a finer k-mesh than the energies' moved an energy of adsorption by up to 0.03 eV (1.5%), a wider cell (where the site was the same) by 0.02 eV (1.1%), and more held layers by 0.04 eV (2.2%), where the percentages are of those energies' mean size. The film is taken to be this form of the crystal, though it may grow in another, or be amorphous.", "method": "Plane-wave PAW DFT in our DFT code. rev-vdW-DF2 made the structures and vibrations, from starts that learned potentials proposed, and r²SCAN+rVV10, optB88-vdW and RPBE are single points on those structures. optB88-vdW is close kin to rev-vdW-DF2, so their agreement shows little, and RPBE has no dispersion, so it binds large fragments too weakly. A star marks what is adsorbed. Each fragment is alone in its cell on a clean face, where a film that grows is crowded and rough. Energies are electronic, with no zero-point energy unless they say so. The slab is Ru56Si56, with its lowest 56 atoms held, in a cell of 1.70 nm² by 27.5 Å, with a dipole correction. Its k-mesh is 2×2 shifted for structures and 3×3 for energies, which are extrapolated from a Gaussian smearing of 0.2 eV. Each energy had a search for lower electronic states. rev-vdW-DF2's also tested for a magnet, and the other methods have spin only where it found one. Wavenumbers are with the slab held still, so by the reduced mass the stretch of a bond to one of its atoms is too low, by up to about half where that atom is much the lighter. Reactants and products are each at their lowest found, and apart, from runs that aren't among those timed here. For a metal complex that any cycle doses, a whole silane, H2, O2, O3 and N2O, that is only among the forms in which it lands from the gas. Free molecules and solids were relaxed in rev-vdW-DF2 too, in cells and meshes of their own, and each method has one cutoff for them and the slab. Atoms count as bonded within 1.22 times the sum of their covalent radii plus 0.1 Å, and hollows of different stacking aren't told apart.", "search": "The learned potential PET-MAD began 64 scans, and refined the lowest. Another learned potential climbed from 32 copies of the lowest tops. A second search began from a low pose of Ru(chd)(CO)3* that DFT had relaxed. DFT tried 2 of the lowest paths, and a lower one may exist. Moves between sites and conformers are taken to be faster than the step. One calculator jumped between all these structures, which is the likely cause of any warning on its trajectory's energy.", "known_errors": ["Against 15 barriers of small molecules on Ru, Rh, Ir and NiAl, derived from measurements (three are those of functionals that match molecular beams, one of them RPBE), the mean absolute error was 0.41 eV (46% of the mean size) in rev-vdW-DF2, 0.50 (55%) in r²SCAN+rVV10, 0.35 (39%) in optB88-vdW and 0.16 (18%) in RPBE. On average rev-vdW-DF2 put the 7 from the gas 0.56 eV (77%) too low, the 5 splittings on the surface 0.29 eV (31%) too low and the 3 recombinations 0.28 eV (22%) too high. In rev-vdW-DF2, 29 differences between them of over 0.2 eV (0.87 on average) were 58% off, and 86% had the right sign. So rev-vdW-DF2 missed our pass mark (0.2 eV and 25%, with differences under 50% off and 85% right in sign). RPBE met it. Trends between faces are barely tested. No measured case had a halogen, a precursor or a large ligand, or was on Mo or a silicide.", "In all 26 whole reactions that were checked against tabulated enthalpies (of metal halides, carbonyls and RuO₄), all four methods put the way from the gaseous precursor to the film too far uphill, by a mean 1.6 to 1.9 eV a molecule (47% to 57% of the mean size). Their spread doesn't show this error, and how it's shared among the steps is unknown.", "A random 162 steps were searched again on PET-MAD alone, about three times as hard and from another seed. In rev-vdW-DF2 its top was over 0.1 eV lower (about 14% of a typical barrier) in 24, and that much higher in 11. Only 10 of the lower ones were converged saddles that lead to the products, and those were at most 0.5 eV lower.", "As a test of the program alone, VASP made r²SCAN+rVV10 single points on the same structures for 1099 steps of smaller fragments without spin. Its barriers differed from our DFT code's by a mean 0.004 eV (0.6% of their mean size), and by at most 0.03."], "outcome": "On the lowest proposed path DFT couldn't converge this step's saddle, so the barrier is only an estimate, which may be too high or too low. The top is no stationary point: DFT relaxed it with its reacting coordinates held where PET-MAD's path was highest, and with springs on any other bond within the adsorbate that was about to part. Its distances from the slab were held too, as a first relaxation slid away from that point or was otherwise unsound. ", "reaction_energy_eV": {"rev-vdW-DF2": -0.85, "r²SCAN+rVV10": -0.91, "optB88-vdW": -0.72, "RPBE": -0.59, "range": "0.32 eV, 42% of their mean size (0.19 eV without RPBE)", "signs": "agree"}, "in_rev-vdW-DF2": {"apart": {"Ru(chd)(CO)3*": "Ru to 2 Ru; C to 1 Ru (×2)", "Ru(CO)3*": "Ru to 2 Ru and 2 Si; C to 1 Ru (×2)", "chd*": "C to 1 Ru (×4)"}, "at_the_top": {"bonds_to_the_slab_Å": "none, and the nearest contact is 2.40 Å", "own_bonds_Å": {"Ru1–C2": 2.23, "Ru1–C4": 2.23, "C2–C4": 1.42, "Ru1–C6": 2.25, "C4–C6": 1.43, "C6–C8": 1.51, "C8–C11": 1.54, "Ru1–C14": 2.21, "C2–C14": 1.43, "C11–C14": 1.51, "Ru1–C16": 1.92, "C16–O17": 1.16, "Ru1–C18": 1.89, "C18–O19": 1.15, "Ru1–C20": 1.92, "C20–O21": 1.16}, "bader_charge_e": -0.01, "bader_charges_e": {"Ru1": 0.81, "C2": -0.11, "C4": -0.12, "C6": -0.12, "C8": 0.06, "C11": 0.06, "C14": -0.12, "C16": 0.9, "O17": -1.15, "C18": 0.96, "O19": -1.11, "C20": 0.9, "O21": -1.14}, "work_function_eV": {"clean": 5.13, "with_it": 4.51}, "largest_move_of_a_slab_atom_Å": 0.09, "wavenumbers_cm-1": "9 23 28 36 40 51 67 77 87 93 97 114 157 249 327 354 373 398 426 437 444 465 494 504 528 537 549 574 605 797 811 829 841 880 903 930 992 1001 1014 1050 1104 1128 1173 1225 1248 1297 1318 1390 1413 1426 1444 1459 1913 1957 2036 2909 2919 2924 2963 2980 3046 3049 3062"}}, "notes": ["Ru(chd)(CO)3* is taken as it lands from the gas, with no full bond from its Ru to the slab. A form with one may be much lower, and may be the one in which it lands on another face.", "Whatever has over nine atoms other than H is in a wider cell than the rest. Each energy is taken against its own cell's clean slab.", "In RPBE the reactant lies above the free molecule at this structure, so that method's rates here mean little."], "run_times": ["a search for a fragment's poses with the learned potential PET-MAD (133 atoms): 1,511 s on 16 vCPUs (AMD EPYC).", "a search for a step's saddles with the learned potential PET-MAD, 2 runs (133 atoms): 1,034 to 5,730 s each on 16 vCPUs (AMD EPYC).", "rev-vdW-DF2 search for a saddle and its ends in our DFT code, with the learned potential PET-MAD choosing the steps (133 atoms): 6,207 s on 16 vCPUs (AMD EPYC).", "rev-vdW-DF2 relaxation of a slab in our DFT code (112 atoms): 51 s on 16 vCPUs (AMD EPYC).", "rev-vdW-DF2 single point on a slab in our DFT code, with a search for lower electronic states, 3 runs (112 to 133 atoms): 35 to 513 s each on 16 vCPUs (AMD EPYC).", "r²SCAN+rVV10 single point on a slab in our DFT code, with a search for lower electronic states, 2 runs (112 to 133 atoms): 280 to 440 s each on 16 vCPUs (AMD EPYC, Intel Xeon).", "optB88-vdW single point on a slab in our DFT code, with a search for lower electronic states, 2 runs (112 to 133 atoms): 97 to 139 s each on 16 vCPUs (AMD EPYC).", "RPBE single point on a slab in our DFT code, with a search for lower electronic states, 2 runs (112 to 133 atoms): 56 to 139 s each on 16 vCPUs (AMD EPYC).", "searches for saddles and their ends with a learned potential, and not DFT (133 atoms): 29 s on one shared H100.", "rev-vdW-DF2 relaxation of a held top in our DFT code, with the learned potential PET-MAD choosing the steps (133 atoms): 123 s on 16 vCPUs (AMD EPYC).", "rev-vdW-DF2 force constants of an adsorbate by finite differences in our DFT code, 4 runs (133 atoms): 879 to 1,589 s each on 16 vCPUs (AMD EPYC, Intel Xeon)."]}